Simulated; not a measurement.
{"formula": "Sr3CaCl4F4", "space_group": "P4mm", "property": "effective masses", "method": {"name": "r²SCAN without spin–orbit coupling or phonons, as the bare bands' conductivity masses, averaged over each edge's carriers at 300 K", "program": "The DFT code and BoltzTraP2 26.3.1", "known_error": "We have no test on bands as narrow as its holes', whose masses depend strongly on the functional, and whose real carriers often hop as small polarons, while in our tests the electrons' masses of 12 semiconductors were 8% off HSE06's."}, "notes": ["A carrier's mass is the harmonic mean over directions.", "The distance to the next band is the least at one k-point, among the states within 0.1 eV of the edge.", "Spin–orbit coupling splits a degenerate valence top, and can make the holes' density-of-states mass lighter.", "Values are capped at 50 mₑ. A heavier mass is only rough, and the interpolation's noise can make it far too light.", "The remaining notes are on the crystal's structure and ground state.", "The gap of a halide in r²SCAN is typically 25 to 35% too narrow, by our tests."], "structure": {"cell": {"a": 4.067, "c": 13.874}, "sites": [["Sr", "1a", 0, 0, 0], ["Sr", "1a", 0, 0, 0.4886], ["Sr", "1b", 0.5, 0.5, 0.6936], ["Ca", "1b", 0.5, 0.5, 0.1924], ["Cl", "1a", 0, 0, 0.2687], ["Cl", "1a", 0, 0, 0.7741], ["Cl", "1b", 0.5, 0.5, 0.4097], ["Cl", "1b", 0.5, 0.5, 0.9222], ["F", "2c", 0.5, 0, 0.1024], ["F", "2c", 0.5, 0, 0.592]], "relaxed_in": "r²SCAN", "starting_structure": "a calculated one from the Materials Project"}, "values": {"electron_mass_mₑ": 0.59, "electron_masses_by_direction_mₑ": {"in the ab plane": 0.48, "along c": 1.0}, "electron_density_of_states_mass_mₑ": 0.61, "effective_density_of_conduction_states_at_300_K_per_cm3": 1.2e+19, "conduction_bottom_at": "Γ", "distance_to_the_next_conduction_band_eV": 0.29, "hole_mass_mₑ": 4.9, "hole_masses_by_direction_mₑ": {"in the ab plane": 3.3, "along c": "over 50"}, "hole_density_of_states_mass_mₑ": 7.3, "effective_density_of_valence_states_at_300_K_per_cm3": 5e+20, "valence_top_at": "Γ", "distance_to_the_next_valence_band_eV": 0.0}, "ground_state": {"method": "r²SCAN", "program": "dft", "energy_above_hull_meV_per_atom": 8, "magnetic_order": "none"}, "notes_on_the_results": {"notes": ["Holes, whose edge lies at Γ: 3.31 mₑ in the ab plane and 150 along c, with a harmonic mean of 4.90. Their density-of-states mass, with all bands and valleys, is 7.31 mₑ. Two bands meet at the edge, to within 5 meV."]}, "run_times": {"this_property": ["r²SCAN single point with band energies, 2 runs (12 atoms, 36 k-points): 13 s (bands at 1 k-point) and 15 s (bands at 40 k-points) on 4 vCPUs (Intel Xeon).", "r²SCAN single point with band energies, 4 runs (12 atoms, 36 k-points): from 7 s (bands at 84 k-points) to 46 s (bands at 320 k-points) on 16 vCPUs, summing to 1.9 min.", "BoltzTraP2, band interpolation and Boltzmann transport (12 atoms, 8 bands, 205 irreducible k-points): 5 s on 4 vCPUs (AMD EPYC).", "Together these used 32 vCPU-minutes."]}}